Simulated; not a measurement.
{"formula": "BaBi2Nb2O9", "space_group": "I4/mmm", "property": "effective masses", "method": {"name": "r²SCAN without spin–orbit coupling or phonons, as the bare bands' conductivity masses, averaged over each edge's carriers at 300 K", "program": "The DFT code and BoltzTraP2 26.3.1", "known_error": "In our tests against HSE06 with spin–orbit coupling, r²SCAN's mean masses were 8% off for the electrons of 12 semiconductors and 13% off for the holes of nine, which were mostly too light."}, "notes": ["A carrier's mass is the harmonic mean over directions.", "The distance to the next band is the least at one k-point, among the states within 0.1 eV of the edge.", "Spin–orbit coupling on its heavy atoms can change the masses markedly.", "Values are capped at 50 mₑ. A heavier mass is only rough, and the interpolation's noise can make it far too light.", "Coordinates of k are in the reciprocal axes of the conventional cell.", "The remaining notes are on the crystal's structure and ground state.", "The gap in r²SCAN is typically 20 to 30% too narrow, by our tests."], "caution": "The crystal's structure or ground state is in some doubt; see the notes after the results.", "values": {"electron_mass_mₑ": 0.47, "electron_masses_by_direction_mₑ": {"in the ab plane": 0.31, "along c": "over 50"}, "electron_density_of_states_mass_mₑ": 1.2, "effective_density_of_conduction_states_at_300_K_per_cm3": 3.1e+19, "conduction_bottom_at": "zone-boundary point k = (0, 0, 1)", "distance_to_the_next_conduction_band_eV": 0.04, "hole_mass_mₑ": 2.7, "hole_masses_by_direction_mₑ": {"in the ab plane": 1.8, "along c": "over 50"}, "hole_density_of_states_mass_mₑ": 4.6, "effective_density_of_valence_states_at_300_K_per_cm3": 2.5e+20, "valence_top_at": "zone-boundary point k = (0.5, 0.5, 0)", "distance_to_the_next_valence_band_eV": 0.0}, "structure": {"cell": {"a": 3.943, "c": 24.663}, "sites": [["Ba", "2a", 0, 0, 0], ["Bi", "4e", 0, 0, 0.2012], ["Nb", "4e", 0, 0, 0.4105], ["O", "2b", 0, 0, 0.5], ["O", "4d", 0, 0.5, 0.25], ["O", "4e", 0, 0, 0.3351], ["O", "8g", 0, 0.5, 0.0822]], "relaxed_in": "r²SCAN", "starting_structure": "a calculated one from the Open Quantum Materials Database"}, "ground_state": {"method": "r²SCAN", "program": "dft", "energy_above_hull_meV_per_atom": 21, "magnetic_order": "none"}, "notes_on_the_results": {"notes": ["Electrons, whose edge lies at the zone-boundary point k = (0, 0, 1): 0.31 mₑ in the ab plane and over 100000 along c, with a harmonic mean of 0.47. Their density-of-states mass, with all bands and valleys, is 1.16 mₑ. At the edge's own wavevector, the next band lies 0.05 eV higher. Among the states within 0.1 eV of the edge, that vertical distance falls to about 0.04 eV.", "Holes, whose edge lies at the zone-boundary point k = (0.5, 0.5, 0): 1.84 mₑ in the ab plane and 90 along c, with a harmonic mean of 2.73. Their density-of-states mass, with all bands and valleys, is 4.65 mₑ. At the edge's own wavevector, the next band lies 0.02 eV lower. Among the states within 0.1 eV of the edge, that vertical distance falls to zero.", "The remaining notes are on the crystal's structure and ground state.", "The crystal lies 21 meV per atom above another structure of this formula, one from the Materials Project in space group Cmc2_1."]}, "run_times": {"this_property": ["r²SCAN single point with band energies, 2 runs (14 atoms, 49 k-points): 3 s (bands at 1 k-point) and 6 s (bands at 35 k-points) on 4 vCPUs (AMD EPYC).", "r²SCAN single point with band energies, 5 runs (14 atoms, 49 k-points): from 4 s (bands at 103 k-points) to 10 s (bands at 320 k-points) on 16 vCPUs (AMD EPYC), summing to 35 s.", "BoltzTraP2, band interpolation and Boltzmann transport (14 atoms, 6 bands, 360 irreducible k-points): 13 s on 4 vCPUs (AMD EPYC).", "Together these used 11 vCPU-minutes."]}}